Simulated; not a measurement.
{"formula": "Mo2Cu3Ga8", "space_group": "I-43d", "property": "surface energy and work function", "of": {"face": "(1 1 0)", "terminations": ["Ga, with CuGa2 at 0.18 Å beneath it as cut", "Mo, with CuGa2 at 0.23 Å beneath it as cut"]}, "method": {"name": "r²SCAN on a slab", "program": "dft", "known_error": "In our r²SCAN tests, work functions were 0.2 eV too low on average and up to 0.7 (37 faces of 16 crystals), and five elements' mean surface energies within 21% of measurement; compounds' are untested."}, "notes": ["The surface stress is rough: in our test on one face of a metal, it went from 0.8 to 1.9 N/m with the mesh and the thickness.", "The cut breaks 16.0 Ga–Ga (2.71 to 3.25 Å), 12.0 Cu–Ga (2.55 to 2.67 Å), 8.0 Mo–Ga (2.56 to 2.60 Å) and 4.0 Mo–Cu (2.74 Å) bonds per nm², for the two new faces together.", "The slab's two sides differ, so its energy and stress are their means, and any pair of numbers is in the order of the terminations.", "The slab is bare and stoichiometric. A learned potential (PET-OMat) chose its cut and starting positions, from which r²SCAN relaxed it, with its middle held. A reconstruction may have been missed, and no other thickness was tried."], "caution": "Some of these results are doubtful; see the notes after them.", "values": {"mean_surface_energy_J_per_m2": 1.46, "work_function_eV": [4.4, 4.46], "mean_tensile_surface_stress_averaged_over_directions_N_per_m": 1.4, "outer_atoms_move_out_from_slab_middle_A": [{"Ga": -0.16}, {"Mo": -0.14}]}, "structure": {"cell": {"a": 11.901}, "sites": [["Mo", "16c", 0.0208, 0.0208, 0.0208], ["Cu", "24d", 0.0196, 0, 0.25], ["Ga", "16c", 0.145, 0.145, 0.145], ["Ga", "48e", 0.1098, 0.378, 0.8778]], "relaxed_in": "r²SCAN", "starting_structure": "a calculated one from the Materials Project", "slab": {"atoms": 104, "thickness_A": 16.8, "surface_cell": {"a": 10.31, "b": 10.31, "gamma": 109.5}}}, "ground_state": {"method": "r²SCAN", "program": "dft", "energy_above_hull_meV_per_atom": 0, "magnetic_order": "none"}, "notes_on_the_results": {"notes": ["Relaxing forms new Ga–Ga bonds of 2.81 Å in place of severed ones.", "It moves Ga atoms by up to 2.0 Å, so the values are of a face that has rearranged, and may no longer end as it was cut.", "Another cut of this face gives 1.53 J/m², as the mean of its two sides."]}, "run_times": {"this_property": ["The learned potential PET-OMat, first guess at the structure, which DFT may not use (52 atoms): 11 s on 4 vCPUs (AMD EPYC).", "The learned potential PET-OMat, screening and relaxations of candidate slabs, 2 runs (at most 112 atoms): 93 s (1 face) and 3.1 min (2 faces) on 16 vCPUs.", "r²SCAN relaxation in a fixed cell, 4 runs (104 atoms, 16 k-points, cell with vacuum): from 9.2 min (7 steps) to 24 min (14 steps) on 16 vCPUs (Intel Xeon), summing to 63 min.", "r²SCAN single point, 6 runs: from 4.7 min (104 atoms, 25 k-points, cell with vacuum) to 14 min (104 atoms, 36 k-points, cell with vacuum) on 16 vCPUs (Intel Xeon), summing to 51 min.", "Together these used 32 vCPU-hours.", "These runs were for 4 cuts of its faces together."]}}